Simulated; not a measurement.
{"formula": "La2MgAu3Ge4", "space_group": "P-4m2", "property": "plasma frequency and Fermi velocity", "method": {"name": "r²SCAN", "program": "The DFT code and BoltzTraP2 26.3.1", "known_error": "In our tests on 28 metals, its plasma frequencies missed the measured ones by 13% in the median and were mostly too high, most of all in the magnets Fe and FeSn, at 1.7 and 2.6 times the measured."}, "notes": ["BoltzTraP2 interpolated the bands from 4158 irreducible k-points. The sums over the Fermi surface are at 300 K, without spin–orbit coupling. The plasma frequency is Drude's, unscreened. All electrons are taken to have one mean free path λ, which isn't calculated. Correlations that make electrons heavier are left out."], "structure": {"cell": {"a": 4.415, "c": 10.912}, "sites": [["La", "2g", 0, 0.5, 0.2556], ["Mg", "1a", 0, 0, 0], ["Au", "1b", 0.5, 0.5, 0], ["Au", "2g", 0, 0.5, 0.6279], ["Ge", "1c", 0.5, 0.5, 0.5], ["Ge", "1d", 0, 0, 0.5], ["Ge", "2g", 0, 0.5, 0.8594]], "relaxed_in": "r²SCAN", "starting_structure": "a calculated one from the Alexandria database"}, "values": {"plasma_frequency_eV": 3.73, "rms_fermi_velocity_1e5_m_per_s": 5.78, "resistivity_times_mean_free_path_1e-16_ohm_m2": 22.7, "lowest_plasma_frequency_eV": 2.45, "highest_plasma_frequency_eV": 4.23, "resistivity_times_mean_free_path_along_best_axis_1e-16_ohm_m2": 18.2, "resistivity_times_mean_free_path_along_worst_axis_1e-16_ohm_m2": 44.3}, "ground_state": {"method": "r²SCAN", "program": "dft", "energy_above_hull_meV_per_atom": 44, "magnetic_order": "none"}, "notes_on_the_results": {"notes": ["The plasma frequency is 4.23 eV in the ab plane and 2.45 along c, with a root mean square of 3.73. On their own k-mesh, these sums have 0.34 states per eV and atom at the Fermi level.", "The resistivity times λ is 18.2 × 10⁻¹⁶ Ω m² in the ab plane and 44.3 along c, with a harmonic mean of 22.7."]}, "run_times": {"this_property": ["r²SCAN single point with band energies (10 atoms, 200 k-points, bands at 50 k-points): 24 s on 4 vCPUs (AMD EPYC).", "r²SCAN single point with band energies, 13 runs (10 atoms, 200 k-points): from 13 s (bands at 105 k-points) to 66 s (bands at 1,386 k-points) on 16 vCPUs (AMD EPYC), summing to 8.9 min.", "BoltzTraP2, band interpolation and Boltzmann transport, 5 runs (10 atoms): from 4 s (6 bands, 50 irreducible k-points) to 26 s (6 bands, 1,560 irreducible k-points) on 4 vCPUs (AMD EPYC), summing to 51 s.", "BoltzTraP2, band interpolation and Boltzmann transport (10 atoms, 6 bands, 4,158 irreducible k-points): 86 s on 32 vCPUs (AMD EPYC).", "Together these used 3.2 vCPU-hours."]}}